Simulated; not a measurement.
{"formula": "Fe19GaN5", "space_group": "P4/m", "property": "magnetic ground state among collinear orders", "method": {"name": "r²SCAN", "program": "dft", "known_error": "On metals of V to Ni other than oxides and halides in our tests, it told rightly whether a magnet has a net moment or is an antiferromagnet in 82 of 96, made strong magnets' net moments 14% too large on average, and gave moments to 13 of 22 that have no magnetic order. Its competing phases and elements may have used any of our builds. Put on one zero, their energies agreed within 0.13 meV per atom in nine of ten, but about one magnetic run in fifty ended in another state."}, "notes": ["The moments are spins alone, and a site's is that within a sphere whose radius is about 0.4 of its atom's shortest bond.", "A label such as Fe1 counts that element's sites, in the structure's order.", "Moments that are too large can reverse the polarisation's sign, as they do in iron.", "In our tests r²SCAN made most magnetic metals' net moments too large, a few by over half. A weak moment can be several times too large, and even a large one may not be real."], "caution": "Some of these results are doubtful; see the notes after them.", "structure": {"cell": {"a": 8.48, "c": 3.802}, "sites": [["Fe", "1a", 0, 0, 0], ["Fe", "2f", 0, 0.5, 0.5], ["Fe", "4j", 0.0978, 0.3008, 0], ["Fe", "4j", 0.2005, 0.6006, 0], ["Fe", "4k", 0.1024, 0.8011, 0.5], ["Fe", "4k", 0.2998, 0.4, 0.5], ["Ga", "1c", 0.5, 0.5, 0], ["N", "1b", 0, 0, 0.5], ["N", "4k", 0.1999, 0.6, 0.5]], "relaxed_in": "r²SCAN", "starting_structure": "a calculated one from the Alexandria database"}, "values": {"magnetic_order": "ferromagnetic", "kind_of_order_is_decided_in_this_method": true, "net_moment_μB_per_formula_unit": 50.43, "magnetisation_T": 2.15, "site_moments_μB": {"Fe1": 2.54, "Fe2": 2.52, "Fe3": 3.13, "Fe4": 2.46, "Fe5": 2.52, "Fe6": 2.34, "Ga": -0.14, "N1": 0.07, "N2": 0.07}, "spin_polarisation_at_fermi_level_percent": -67, "list_of_orders": [{"order": "parallel spins", "energy_meV_per_magnetic_atom": 0}, {"order": "spins opposed in none of the Fe3–Fe4 pairs at 2.66 Å, none of the Fe5–Fe6 pairs at 2.66 Å, none of the Fe2–Fe3 pairs at 2.67 Å, all of the Fe1–Fe3 pairs at 2.68 Å, none of the Fe5–Fe6 pairs at 3.79 Å, none of the Fe2–Fe6 pairs at 3.79 Å and none of the bridged Fe5–Fe5 pairs at 3.79 Å", "energy_meV_per_magnetic_atom": 32}, {"order": "spins opposed in none of the Fe3–Fe4 pairs at 2.66 Å, none of the Fe5–Fe6 pairs at 2.66 Å, all of the Fe2–Fe3 pairs at 2.67 Å, none of the Fe1–Fe3 pairs at 2.68 Å, none of the Fe5–Fe6 pairs at 3.79 Å, all of the Fe2–Fe6 pairs at 3.79 Å and none of the bridged Fe5–Fe5 pairs at 3.79 Å", "energy_meV_per_magnetic_atom": 68}, {"order": "spins opposed in none of the Fe3–Fe4 pairs at 2.66 Å, half of the Fe5–Fe6 pairs at 2.66 Å, half of the Fe2–Fe3 pairs at 2.67 Å, half of the Fe1–Fe3 pairs at 2.68 Å, all of the Fe5–Fe6 pairs at 3.79 Å, all of the Fe2–Fe6 pairs at 3.79 Å and all of the bridged Fe5–Fe5 pairs at 3.79 Å", "energy_meV_per_magnetic_atom": 206}]}, "ground_state": {"method": "r²SCAN", "program": "dft", "energy_above_hull_meV_per_atom": 58}, "notes_on_the_results": {"notes": ["By their coarse meshes of k-points, the list's energies can be several meV off.", "The polarisation is averaged over about 0.1 eV, and is negative since it favours the minority spin.", "The pairs that N bridges at over 140° are Fe–N–Fe at 3.80 Å (179 to 180°).", "This is the lowest state found from 57 collinear starts. The list's distances and energies, per Fe, are from rougher runs with fewer k-points, on the structure relaxed from parallel spins. With the two compared states relaxed and with the full k-points, the best other state lies 24 meV per Fe higher. The list leaves out further states, from +83 up.", "The best other state, which lay at +32 meV per Fe in the rougher runs, has relaxed into a structure that differs from the ground state's by shifts of up to 0.20 Å. A start with parallel spins that is relaxed from there reaches no clearly lower form."]}}